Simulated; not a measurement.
{"formula": "In2Si2O7", "space_group": "C2/m", "property": "core-level shift in X-ray photoemission", "of": {"line": "O 1s", "reference": "IrO₂, in space group 136"}, "method": {"name": "r²SCAN without spin–orbit coupling, with a core electron taken out of one atom in a supercell of 55 atoms, and the valence electrons relaxed (ΔSCF). Our own script subtracts the reference crystal's result", "program": "VASP 6.6.1, with our DFT code and pydefect 0.10.1 for a charged supercell's images", "known_error": "In our tests on 16 lines of oxides with a gap, 11 shifts were 0.4 to 1.5 eV above the measured ones, by 1.1 on average, and the others, which were Ti's and those of the narrow-gap Bi₂O₂Se, were up to 0.8 below them."}, "notes": ["The hole leaves the supercell charged. The screening part includes a correction of +0.74 eV for its periodic images, with the electrons' permittivity of 3.1 to 3.4 that our DFT code gives in r²SCAN.", "Counted from the valence band's top, as the known error's measurements of such crystals are too, a shift tells as much of that top as of the atom's charge. Counted from the Fermi level, as most spectra are, the line would lie higher by up to that top's real distance from the conduction band. The top is r²SCAN's, whose error differs between kinds of state, so a small shift between two crystals with unlike tops may be the functional's.", "The sites of O are numbered as the structure lists them, and a value without a site is the mean over its atoms.", "A positive shift is a higher binding energy than the reference's. The initial-state part is from the level's depth in the ground state, and the screening part is positive where the hole is screened less well than in the reference. Satellites, vibrations and surfaces are left out.", "The level's depth is from the crystal's own cell, and the screening part from two runs of the supercell with the same settings, with the hole and without. There the hole's atom is a species of its own, and the others may have softer PAW files.", "The reference was calculated at its measured structure.", "The remaining notes are on the crystal's structure and ground state.", "The gap in r²SCAN is typically 20 to 30% too narrow, by our tests."], "structure": {"cell": {"a": 6.65, "b": 8.634, "c": 4.711, "beta": 102.82}, "sites": [["In", "4g", 0, 0.3078, 0], ["Si", "4i", 0.2201, 0, 0.4101], ["O", "2c", 0, 0, 0.5], ["O", "4i", 0.3897, 0, 0.7171], ["O", "8j", 0.2348, 0.1557, 0.2186]], "relaxed_in": "r²SCAN", "starting_structure": "a measured one from the Crystallography Open Database"}, "values": {"binding_energy_from_the_valence_band_top_eV": 528.69, "binding_energy_shift_eV": -1.31, "initial_state_part_eV": -3.72, "screening_part_eV": 2.41, "binding_energy_from_the_valence_band_top_by_site_eV": {"O1": 529.28, "O2": 528.54, "O3": 528.61}, "binding_energy_shift_by_site_eV": {"O1": -0.72, "O2": -1.46, "O3": -1.39}, "initial_state_part_by_site_eV": {"O1": -3.67, "O2": -3.84, "O3": -3.68}, "screening_part_by_site_eV": {"O1": 2.95, "O2": 2.38, "O3": 2.3}, "counted_from": "the valence band's top", "reference_counted_from": "the Fermi level"}, "ground_state": {"method": "r²SCAN", "program": "our DFT code", "energy_above_hull_meV_per_atom": 0, "magnetic_order": "none"}, "run_times": {"this_property": ["Our DFT code, r²SCAN DFPT permittivity and Born charges with their ground state (11 atoms, 80 k-points, 80-point k-mesh for the density and further k-points of its own for the field's response): 10 s on 16 vCPUs (Intel Xeon).", "pydefect, image-charge correction: 1 s on 4 vCPUs (AMD EPYC).", "Its runs, timed or not, include those on its reference."]}}